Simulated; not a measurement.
{"formula": "VCrRu", "space_group": "P4/nmm", "property": "magnetic ground state among collinear orders", "method": {"name": "r²SCAN", "program": "dft", "known_error": "On metals of V to Ni other than oxides and halides in our tests, it told rightly whether a magnet has a net moment or is an antiferromagnet in 82 of 96, made strong magnets' net moments 14% too large on average, and gave moments to 13 of 22 that have no magnetic order. Its competing phases and elements may have used any of our builds. Put on one zero, their energies agreed within 0.13 meV per atom in nine of ten, but about one magnetic run in fifty ended in another state."}, "notes": ["The moments are spins alone, and a site's is that within a sphere whose radius is about 0.4 of its atom's shortest bond.", "r²SCAN puts the magnetic metals Cr, Fe and Co too low in energy beside many of their compounds, so one that has been made can seem unstable, most of all where that element is among its competing phases.", "Plain r²SCAN's moments in the antiferromagnetic metals that we tested were about right where the measured ones are large, but 1 to 2 μB too high where those are about 2 μB or less. Plain r²SCAN also gives moments, small or large, to many metals that have no magnetic order."], "caution": "Some of these results are doubtful; see the notes after them.", "structure": {"origin_choice": 2, "cell": {"a": 2.938, "c": 9.159}, "sites": [["V", "2c", 0.25, 0.25, 0.2456], ["Cr", "2c", 0.25, 0.25, 0.923], ["Ru", "2c", 0.25, 0.25, 0.6061]], "relaxed_in": "r²SCAN", "starting_structure": "a calculated one from the Alexandria database"}, "values": {"magnetic_order": "antiferromagnetic", "kind_of_order_is_decided_in_this_method": true, "net_moment_μB_per_formula_unit": 0.0, "site_moments_μB": {"V": [0.75, -0.75], "Cr": [2.0, -2.0], "Ru": [0.37, -0.37]}, "list_of_orders": [{"order": "the ground state's order (spins opposed in all of the Cr–Cr pairs at 2.44 Å and none of the V–V pairs at 5.14 Å)", "energy_meV_per_magnetic_atom": -45}, {"order": "spins opposed in all of the Cr–Cr pairs at 2.44 Å and all of the V–V pairs at 5.14 Å", "energy_meV_per_magnetic_atom": -44}, {"order": "no moments", "energy_meV_per_magnetic_atom": 0}]}, "ground_state": {"method": "r²SCAN", "program": "dft", "energy_above_hull_meV_per_atom": 98}, "notes_on_the_results": {"notes": ["By their coarse meshes of k-points, the list's energies can be several meV off.", "Spins are opposed in all of the Cr–Cr pairs at 2.51 Å and in all of the Cr–V pairs at 2.59 Å.", "This is the lowest state found from 15 collinear starts. The list's distances and energies, per V or Cr atom, are from rougher runs with fewer k-points, on the structure relaxed from parallel spins. With the two compared states relaxed and with the full k-points, this state lies 65 meV per V or Cr atom below the state without moments."]}}